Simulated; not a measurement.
{"formula": "K2(O2)Cl2", "space_group": "P-3m1", "property": "relaxed structure and formation energy", "method": {"name": "r²SCAN+rVV10", "program": "dft"}, "notes": ["The hull is built from a list of measured and predicted phases of these elements, in the same method. Most of those were relaxed by a learned potential and then loosely by DFT, which in a few left the potential's cell as it was.", "The formula unit of a net moment is KOCl.", "The formation energy is relative to bcc K, Cl₂ molecules and O₂ molecules.", "Our list of phases has no other structure of this formula, so none was compared.", "Where the moments lie on non-metals, the gap in r²SCAN+rVV10 can be far narrower than a hybrid functional's.", "r²SCAN+rVV10 can choose the wrong magnetic order, or give one to a crystal that really has none."], "caution": "Some of these results are doubtful; see the notes after them.", "values": {"formation_energy_eV_per_atom": -1.496, "energy_above_hull_meV_per_atom": 52, "cohesive_energy_eV_per_atom": 3.19, "band_gap_eV": 2.36, "gap_is_direct": false, "least_direct_gap_eV": 2.51, "density_g_per_cm3": 1.93, "volume_Å3_per_atom": 26.0, "magnetic_order": "ferromagnetic", "kind_of_order_is_decided_in_this_method": false, "net_moment_μB_per_formula_unit": 1.0, "dimensions_of_bonding": 3, "is_polar": false, "nearest_neighbours_Å": {"O–O": 1.21, "K–Cl": 3.08}, "neighbours": {"K": "5 Cl (1 at 3.08, 3 at 3.11 and 1 at 3.12 Å) and 3 O at 3.25 Å [3 more O at 3.79 Å]", "Cl": "5 K (1 at 3.08, 3 at 3.11 and 1 at 3.12 Å)", "O": "1 O at 1.21 Å and 3 K at 3.25 Å"}, "lowest_mixture_of_other_formulas": [{"formula": "KCl", "space_group": "Fm-3m", "share_of_atoms": 0.667, "formation_energy_eV_per_atom": -2.288, "structure_is_from": "the Materials Project"}, {"formula": "O2", "space_group": "C2/m", "share_of_atoms": 0.333, "formation_energy_eV_per_atom": -0.068, "structure_is_from": "the Materials Project"}], "energy_above_that_mixture_meV_per_atom": 52}, "structure": {"cell": {"a": 5.394, "c": 6.191}, "sites": [["K", "2d", "1/3", "2/3", 0.2501], ["Cl", "2d", "1/3", "2/3", 0.7468], ["O", "2c", 0, 0, 0.0978]], "relaxed_in": "r²SCAN+rVV10", "before_relaxation": {"source": "a calculated one from the Alexandria database", "space_group": "P-1", "cell": {"a": 5.393, "b": 5.64, "c": 6.36, "alpha": 88.59, "beta": 89.46, "gamma": 61.49}, "sites": [["K", "2i", 0.1674, 0.1687, 0.2502], ["Cl", "2i", 0.1558, 0.1836, 0.76], ["O", "2i", 0.4565, 0.6231, 0.5022]]}}, "notes_on_the_results": {"notes": ["DFT reaches this structure both by itself and after a learned potential has taken the relaxation's first steps. No distortion of lower symmetry was looked for, except any that an order of spins or orbitals brings, so the crystal may be unstable against one.", "Another state ties with parallel spins, which are shown by convention.", "The lowest orders that were compared lie within 1 meV per magnetic atom of each other, so in this method the crystal would order only below about 10 K, if at all, unless other pairs of spins couple more strongly.", "The crystal's relaxation began in space group P-1 with 6 atoms in the primitive cell, and ended within 0.03 Å of the higher symmetry of space group P-3m1.", "The magnetic order is undecided, since the lowest states are too close to rank with confidence.", "The gap depends on the order: in r²SCAN+rVV10 and on the same k-points, another state, with opposed spins and no net moment, has a gap that is 0.07 eV wider.", "The band gap runs from the top of the valence bands at M in the majority spin to the bottom of the conduction bands at a point near k = (0.29, 0, 0.47) in the other. The least direct gap within one spin lies at Γ. Here k is in the reciprocal axes of the conventional cell."], "on_the_method": {"known_error": "On compounds with a large volume per atom in our tests, it missed measured formation enthalpies by 0.06 eV per atom and volumes by 1.7% on average. Its competing phases and elements may have used any of our builds. Put on one zero, their energies agreed within 0.13 meV per atom in nine of ten, but about one magnetic run in fifty ended in another state."}}, "run_times": {"relaxation_and_ground_state": ["The learned potential PET-MAD, first guess at the structure, which DFT may not use (6 atoms): 13 s on 4 vCPUs (AMD EPYC).", "r²SCAN+rVV10 single point, 9 runs: from 7 s (6 atoms, 48 k-points, light settings) to 21 s (12 atoms, 24 k-points, spin-polarised, light settings) on 4 vCPUs (Intel Xeon), summing to 1.9 min.", "r²SCAN+rVV10 relaxation, 8 runs (spin-polarised): from 7 s (6 atoms, 80 k-points, 2 steps) to 33 s (6 atoms, 294 k-points, 2 steps) on 16 vCPUs, summing to 2.5 min.", "r²SCAN+rVV10 single point with band energies, 3 runs (6 atoms, 294 k-points, spin-polarised): from 15 s (bands at 17 k-points) to 20 s (bands at 101 k-points) on 16 vCPUs (Intel Xeon), summing to 54 s.", "Together these used 63 vCPU-minutes."]}}